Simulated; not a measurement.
{"material": "amorphous Al₆₁Si₂₁La₁₈ oxynitride with 40% N", "nominal_atomic_percent": {"Al": 26.1, "La": 7.7, "N": 22.89, "O": 34.33, "Si": 8.98}, "how_its_cells_were_made": "The learned potential PET-MAD-S 1.6 cooled 6 melts of about 98 atoms (starting temperature 3700 to 4200 K) at 81 to 92 K/ps, with its pressure corrected to DFT's, to 45% of their starting temperature, and then to 300 K in a few ps. VASP, in r²SCAN+rVV10 without spin, then relaxed each glass's atoms and volume at 0 K. Springs kept the hot anions from pairing. So fast a quench leaves more disorder than a real glass has, and the composition may really crystallise or unmix.", "cell": "Number 6 of 6. One cell's values scatter about the glass's.", "atoms_in_the_cell": {"Al": 26, "La": 7, "N": 23, "O": 33, "Si": 9}, "structure": {"method": "A learned potential's quench, last relaxed in r²SCAN+rVV10 by our DFT code.", "cubic_cell_side_angstrom": 10.542, "positions_angstrom": {"Al": [[6.24, 2.04, 1.24], [1.32, 4.61, 2.47], [9.88, 3.96, 7.44], [6.52, 5.86, 8.21], [9.86, 0.58, 5.3], [5.11, 3.04, 8.42], [8.36, 6.86, 6.05], [3.32, 8.24, 0.4], [7.64, 9.58, 7.06], [2.39, 4.33, 7.14], [2.74, 7.31, 5.36], [0.67, 3.44, 9.91], [0.99, 2.7, 4.91], [9.35, 6.47, 2.87], [3.53, 1.78, 3.21], [4.85, 7.29, 2.58], [7.91, 3.37, 9.55], [3.24, 9.71, 2.94], [6.11, 3.08, 3.7], [1.64, 5.93, 9.99], [0.19, 5.51, 5.31], [9.82, 0.62, 10.03], [7.29, 1.96, 6.57], [6.51, 5.79, 4.46], [9.43, 9.62, 2.27], [0.33, 8.27, 0.66]], "La": [[4.03, 1.06, 6.31], [0.33, 8.12, 7.82], [4.1, 4.51, 0.79], [9.13, 3.12, 2.47], [6.71, 8.47, 0.29], [6.5, 10.3, 3.82], [3.48, 0.63, 10.37]], "N": [[7.24, 4.53, 3.26], [5.3, 7.28, 4.28], [9.49, 4.37, 9.4], [10.45, 8.03, 2.53], [7.03, 3.66, 0.66], [3.97, 7.97, 6.66], [5.78, 6.25, 1.46], [8.58, 5.94, 1.23], [2.47, 0.66, 2.17], [0.61, 1.73, 0.23], [1.36, 4.53, 0.7], [2.92, 2.75, 4.7], [6.02, 1.46, 7.91], [0.0, 6.93, 9.97], [8.28, 1.55, 9.64], [4.4, 8.84, 1.77], [0.82, 7.26, 5.48], [4.84, 2.64, 2.35], [10.46, 5.15, 3.52], [2.38, 8.55, 3.99], [5.93, 0.51, 0.19], [6.59, 6.46, 6.42], [0.83, 4.01, 6.19]], "O": [[7.24, 1.71, 2.74], [7.81, 6.56, 9.27], [3.03, 5.46, 5.72], [8.42, 3.13, 7.03], [8.27, 0.44, 6.15], [7.23, 9.72, 8.75], [5.16, 4.43, 4.62], [6.24, 9.22, 6.04], [3.86, 3.32, 7.23], [4.95, 6.4, 8.75], [6.21, 2.0, 5.17], [0.88, 0.98, 6.15], [7.74, 9.22, 2.32], [4.21, 0.25, 4.04], [9.48, 5.67, 6.66], [9.84, 2.15, 4.58], [10.17, 9.61, 4.5], [9.61, 9.57, 0.41], [1.81, 9.1, 0.28], [2.33, 7.08, 8.52], [4.22, 2.76, 9.87], [0.39, 2.51, 8.28], [10.17, 0.66, 2.41], [2.96, 6.58, 0.48], [10.52, 10.48, 8.45], [2.97, 5.01, 3.14], [8.23, 6.82, 4.29], [8.79, 8.34, 6.84], [6.48, 4.15, 8.58], [1.07, 2.78, 2.83], [2.5, 0.73, 8.14], [4.19, 8.73, 9.44], [1.83, 4.59, 8.78]], "Si": [[6.83, 0.73, 9.3], [3.54, 4.36, 4.55], [7.07, 5.12, 1.61], [3.88, 7.54, 8.31], [5.48, 7.73, 5.9], [0.99, 1.38, 1.84], [0.7, 8.36, 4.11], [9.14, 5.93, 10.12], [0.96, 1.08, 7.8]]}}, "density": {"method": "The volume that VASP's r²SCAN+rVV10 gave after the learned potential's quench.", "known_error": "It was 4% from the measured density (root mean square) in 45 oxide glasses and dense films.", "g_per_cm3": 3.94}, "thermal_conductivity": {"method": "Calculated by the harmonic theory of Allen and Feldman, in r²SCAN+rVV10 without spin, by our plane-wave PAW DFT code. That relaxed the cell's atoms again at its volume, to 0.003 eV/Å, and found its force constants by perturbation theory, at 500 eV and Γ. They were interpolated to 4×4×4 wavevectors, with the long-ranged forces of the Born charges. A mode's diffusivity sums its couplings to the others by the heat flux, and we gave that sum's delta function a Gaussian's standard deviation of 1.5 meV, which is four spacings of the lower half of the modes. The modes have Bose–Einstein statistics, and the structure is frozen at every temperature. Anharmonicity, the long free paths of sound waves, any electrons' heat and a film's interfaces are left out.", "known_error": "It usually reads low, and it failed its check on films. For about 55 bulk oxide glasses at room temperature, it gave a median 0.8 of the measured value, and 0.65 to 1.1 for eight in ten. About a quarter of those were measured as diffusivities, which we multiplied by our own heat capacities. For 19 oxide and nitride films the median was 0.8 too, but that range was 0.5 to 1.6, and it predicted the changes between one laboratory's films no better than assuming none. In–Zn and In–Ga–Zn oxides read 0.45 to 0.75, and no oxide of Hf or Zr could be checked. Other temperatures are nearly unchecked, and the cold values can be much lower still, as Si₃N₄'s was at 100 K.", "at_300_k_w_per_m_k": 1.1, "along_x_y_and_z_at_300_k_w_per_m_k": [1.05, 1.04, 1.2], "by_temperature_w_per_m_k": {"100 K": 0.432, "150 K": 0.677, "200 K": 0.861, "250 K": 0.997, "300 K": 1.1, "400 K": 1.22, "500 K": 1.3, "600 K": 1.34}}, "dielectric_response": {"method": "Perturbation theory in r²SCAN+rVV10 by our DFT code, on a shifted 2×2×2 mesh, with the ions' part from the harmonic modes at Γ. One soft mode can dominate that part in a cell.", "known_error": "These weren't themselves checked against measurements. In 356 oxide cells both constants were a median 2% above those of a method in VASP, whose static constant erred by about 25% against measured oxides. That one was 1.6 to 1.8 times too high for five of nine films with much La or Zr, and only 0.4 to 0.6 of the four highest measured constants, those of Nb₂O₅, SrTa₂O₆, LaLuO₃ and a bismuth borate.", "electronic_dielectric_constant": 3.75, "static_dielectric_constant": 13.7, "mean_born_charges_e": {"Al": 2.7, "La": 4.05, "N": -2.44, "O": -2.13, "Si": 3.09}}, "run_times": ["r²SCAN+rVV10 relaxation, perturbation theory with a field and Allen–Feldman sums in our DFT code (98 atoms): 344 s on 16 vCPUs (AMD EPYC)."]}